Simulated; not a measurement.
{"formula": "Ca2Pd3Ge", "space_group": "R-3m", "property": "core-level shift in X-ray photoemission", "of": {"line": "Ca 2p", "reference": "calcium, in space group 225"}, "method": {"name": "r²SCAN without spin–orbit coupling, with a core electron lifted to the Fermi level on one atom in a supercell of 48 atoms, and the valence electrons relaxed (ΔSCF). Our own script subtracts the reference crystal's result", "program": "VASP 6.6.1", "known_error": "In our tests on 43 lines of metals it missed the measured shifts by 0.3 eV on average, and Pd's and Pt's in intermetallics were about 0.6 too high."}, "notes": ["A positive shift is a higher binding energy than the reference's. The initial-state part is from the level's depth in the ground state, and the screening part is positive where the hole is screened less well than in the reference. Satellites, vibrations and surfaces are left out.", "The level's depth is from the crystal's own cell, and the screening part from two runs of the supercell with the same settings, with the hole and without. There the hole's atom is a species of its own, and the others may have softer PAW files.", "The reference was calculated at its measured structure."], "structure": {"cell": {"a": 5.614, "c": 12.318}, "sites": [["Ca", "6c", 0, 0, 0.3716], ["Pd", "9d", 0.5, 0, 0.5], ["Ge", "3a", 0, 0, 0]], "relaxed_in": "r²SCAN", "starting_structure": "a calculated one from the Materials Project"}, "values": {"binding_energy_from_the_fermi_level_eV": 345.69, "binding_energy_shift_eV": -0.51, "initial_state_part_eV": -1.0, "screening_part_eV": 0.49, "counted_from": "the Fermi level", "reference_counted_from": "the Fermi level"}, "ground_state": {"method": "r²SCAN", "program": "our DFT code", "energy_above_hull_meV_per_atom": 0, "magnetic_order": "none"}, "run_times": {"this_property": ["VASP, r²SCAN ground state with its core levels, 2 runs: 11 s (1 atom, 17×17×17 k-mesh) and 69 s (6 atoms, 784 k-points) on 16 vCPUs.", "VASP, r²SCAN ΔSCF core-level binding energy from a ground state and a core-hole run, 2 runs (3×3×3 k-mesh): 15 min (48 atoms) and 15 min (27 atoms) on 16 vCPUs.", "Together these used 8.4 vCPU-hours.", "Its runs, timed or not, include those on its reference."]}}